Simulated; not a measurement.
{"formula": "Sr4SbAs2", "space_group": "I-42d", "property": "band gap", "method": {"name": "HSE06, without phonons or spin–orbit coupling", "program": "dft", "known_error": "In our tests HSE06 closed several narrow gaps, of up to 0.3 eV, and an optical one of 0.75 eV. A zero can also be false where the real crystal has a lower symmetry."}, "values": {"band_gap_eV": 0.0, "band_gap_with_spin_orbit_eV": null}, "structure": {"cell": {"a": 9.634, "c": 9.531}, "sites": [["Sr", "16e", 0.0726, 0.1742, 0.311], ["Sb", "4a", 0, 0, 0], ["As", "8d", 0.374, 0.25, 0.125]], "relaxed_in": "r²SCAN+rVV10", "starting_structure": "a calculated one from the Alexandria database"}, "ground_state": {"method": "r²SCAN+rVV10", "program": "dft", "energy_above_hull_meV_per_atom": 56, "band_gap_eV": 0.0, "band_gap_with_spin_orbit_eV": 0.0, "magnetic_order": "none"}, "notes_on_the_results": {"notes": ["HSE06 with spin–orbit coupling wasn't run, since so plain a metal would have no gap with it either."]}, "run_times": {"this_property": ["HSE06 single point with band energies (14 atoms, 32 k-points, bands at 3 k-points): 1.7 min on 16 vCPUs (Intel Xeon)."]}}